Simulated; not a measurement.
{"formula": "Ba2Ag4Sn3Sb", "space_group": "P-4m2", "property": "Mössbauer parameters", "of": {"nucleus": "121Sb"}, "method": {"name": "r²SCAN", "program": "dft", "known_error": "In our tests its isomer shifts missed 16 measured ones by 0.5 mm/s on average, and its quadrupole couplings missed 83 measured ones of various elements, three of them Sb's, by 10% in the median."}, "notes": ["The parameters are for atoms at rest. Velocities are for the γ ray of 37.13 keV. The coupling is eQVzz, for the ground level's tabulated quadrupole moment Q of −543 mb (Stone, IAEA, INDC(NDS)-0833, 2021).", "The isomer shift is against InSb, from the density at the nucleus by a straight line that is fitted to the measured shifts of 16 sites. In our tests that line put InSb itself at +0.47 mm/s, and not at zero. How well it ranks similar crystals hasn't been tested.", "Spin–orbit coupling is left out, which can move the gradients at and beside Sn and Sb. In our tests it moved some heavy elements' by next to nothing, and Bi's in Bi₂Se₃ by over half."], "values": {"sites": {"Sb": {"isomer_shift_mm_per_s": -1.14, "quadrupole_coupling_mm_per_s": 8.15, "Vzz_1e21_V_per_m2": -18.6, "asymmetry": 0, "Vzz_axis": "along c"}}}, "structure": {"cell": {"a": 4.865, "c": 11.429}, "sites": [["Ba", "2g", 0, 0.5, 0.2446], ["Ag", "1a", 0, 0, 0], ["Ag", "1b", 0.5, 0.5, 0], ["Ag", "2g", 0, 0.5, 0.6341], ["Sn", "1c", 0.5, 0.5, 0.5], ["Sn", "2g", 0, 0.5, 0.8762], ["Sb", "1d", 0, 0, 0.5]], "relaxed_in": "r²SCAN", "starting_structure": "a calculated one from the Alexandria database"}, "ground_state": {"method": "r²SCAN", "program": "dft", "energy_above_hull_meV_per_atom": 72, "magnetic_order": "none"}, "notes_on_the_results": {"notes": ["By Löwdin's projections, Sb's valence shell holds 1.71 s and 3.61 p electrons, of which the p orbital along the axis of Vzz holds 1.34 electrons, and the two across it 1.13 each on average. These counts move charge from anions to cations, so they compare only between sites with like neighbours, and to about 0.03 electron. In our tests such counts followed large changes of a gradient, but not always those of about 10%. In a few test crystals an s electron was worth about −19 mm/s of shift, and a p electron +1."]}, "run_times": {"this_property": ["r²SCAN single point with electric field gradients, 2 runs (10 atoms): 19 s (726 k-points) and 31 s (1,440 k-points) on 16 vCPUs (AMD EPYC).", "r²SCAN single point (10 atoms, 300 k-points): 42 s on 4 vCPUs (AMD EPYC).", "Together these used 16 vCPU-minutes."]}}